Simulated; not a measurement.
{"formula": "Cs2CdFe(CN)6", "space_group": "Fm-3m", "property": "infrared spectrum", "method": {"name": "r²SCAN, from the harmonic vibrations at Γ and the Born charges", "program": "dft", "known_error": "In our tests of r²SCAN on 200 measured infrared and Raman lines of 41 crystals, half of the frequencies were within 1.6% and nine in ten within 7%, soft ones worst, but no intensity was compared with a measurement."}, "notes": ["Only a few kinds of bond are examined in naming a mode's motion, so it may also stretch others.", "The lines are at their harmonic, transverse frequencies, and a negative one is imaginary. Stability away from Γ wasn't calculated. Intensities are areas, averaged over directions and for a mole of the formula as it's written. A relative one has the largest as 100, and is null where symmetry forbids the line. Only the main shares of the kinetic energy are given.", "The remaining notes are on the crystal's structure and ground state.", "The gap in r²SCAN is typically 20 to 30% too narrow, by our tests."], "caution": "Some of these results are doubtful; see the notes after them.", "structure": {"cell": {"a": 10.711}, "sites": [["Cs", "8c", 0.25, 0.25, 0.25], ["Cd", "4a", 0, 0, 0], ["Fe", "4b", 0.5, 0.5, 0.5], ["C", "24e", 0.325, 0, 0], ["N", "24e", 0.216, 0, 0]], "relaxed_in": "r²SCAN", "starting_structure": "a calculated one from the Materials Project"}, "values": {"infrared_active_lines": 6, "strongest_line_cm-1": null, "as_calculated_for_the_unstable_structure": {"strongest_line_cm-1": 2121, "its_intensity_km_per_mol": 4654, "total_intensity_km_per_mol": 5914, "highest_polar_longitudinal_frequency_cm-1": 2142, "lines": [{"frequency_cm-1": -57, "symmetry": "T1g", "relative_intensity": null, "raman_active": false, "kinetic_energy": "N 78%, C 22%", "motion": "shifts CN groups"}, {"frequency_cm-1": 25, "symmetry": "T1u", "relative_intensity": 4, "raman_active": false, "kinetic_energy": "Cs 55%"}, {"frequency_cm-1": 26, "symmetry": "T2g", "relative_intensity": null, "raman_active": true, "kinetic_energy": "Cs 100%"}, {"frequency_cm-1": 105, "symmetry": "T2u", "relative_intensity": null, "raman_active": false, "kinetic_energy": "N 88%", "motion": "shifts CN groups"}, {"frequency_cm-1": 134, "symmetry": "T1u", "relative_intensity": 13, "raman_active": false, "kinetic_energy": "Cd 58%, N 32%"}, {"frequency_cm-1": 177, "symmetry": "T2g", "relative_intensity": null, "raman_active": true, "kinetic_energy": "N 90%", "motion": "shifts CN groups"}, {"frequency_cm-1": 196, "symmetry": "T1u", "relative_intensity": 0, "raman_active": false, "kinetic_energy": "N 49%, Fe 33%"}, {"frequency_cm-1": 349, "symmetry": "T1g", "relative_intensity": null, "raman_active": false, "kinetic_energy": "C 78%, N 22%", "motion": "turns CN groups"}, {"frequency_cm-1": 464, "symmetry": "Eg", "relative_intensity": null, "raman_active": true, "kinetic_energy": "N 56%, C 44%", "motion": "shifts CN groups"}, {"frequency_cm-1": 475, "symmetry": "T1u", "relative_intensity": 2, "raman_active": false, "kinetic_energy": "C 55%, N 36%", "motion": "shifts CN groups"}, {"frequency_cm-1": 495, "symmetry": "T2u", "relative_intensity": null, "raman_active": false, "kinetic_energy": "C 88%", "motion": "turns CN groups"}, {"frequency_cm-1": 504, "symmetry": "A1g", "relative_intensity": null, "raman_active": true, "kinetic_energy": "N 56%, C 44%", "motion": "shifts CN groups"}, {"frequency_cm-1": 532, "symmetry": "T2g", "relative_intensity": null, "raman_active": true, "kinetic_energy": "C 91%", "motion": "turns CN groups"}, {"frequency_cm-1": 625, "symmetry": "T1u", "relative_intensity": 8, "raman_active": false, "kinetic_energy": "C 52%, Fe 40%"}, {"frequency_cm-1": 2121, "symmetry": "T1u", "relative_intensity": 100, "raman_active": false, "kinetic_energy": "C 54%, N 46%", "motion": "stretches C–N"}, {"frequency_cm-1": 2132, "symmetry": "Eg", "relative_intensity": null, "raman_active": true, "kinetic_energy": "C 56%, N 44%", "motion": "stretches C–N"}, {"frequency_cm-1": 2195, "symmetry": "A1g", "relative_intensity": null, "raman_active": true, "kinetic_energy": "C 56%, N 44%", "motion": "stretches C–N"}]}}, "ground_state": {"method": "r²SCAN", "program": "dft", "energy_above_hull_meV_per_atom": 12, "magnetic_order": "none"}, "notes_on_the_results": {"notes": ["By symmetry, the optical modes are 2A1g + 2Eg + 3T2g, seen in Raman spectra alone; 6T1u, seen in infrared spectra alone; and 2T1g + 2T2u, seen in neither.", "No line or strength counts as a value, since the structure is unstable.", "The Born charges, as means over directions and each element's atoms, are 1.28 for Cs, 3.03 for Cd, −2.49 for Fe, 0.84 for C and −1.36 for N. A line's dipole needn't follow from the mean Born charges, since their principal values run from 0.24 to 2.05 for C and from −2.54 to −0.77 for N. A flat surface's strongest phonon polariton, at which the permittivity is −1, lies at 2137 cm⁻¹.", "An imaginary frequency means that in r²SCAN the crystal would distort along that vibration. Moving the atoms along the vibration at 57i cm⁻¹ would lower the space group to I4/m, R-3 or C2/m, or further, depending on how its components are combined.", "The polar mode at 25 cm⁻¹ is so soft that a small error in the forces would move it far."]}, "run_times": {"this_property": ["r²SCAN DFPT Γ-point phonons, permittivity and Born charges with their ground state (16 atoms, 3×3×3 k-mesh, further k-points of its own for the field's response): 94 s on 4 vCPUs (AMD EPYC 7R32)."]}}